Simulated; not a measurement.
{"formula": "C22H24CuN14O6", "space_group": "P-1", "property": "refractive index and optical absorption", "method": {"name": "r²SCAN+rVV10 by independent particles, moved to HSE06's gap, without excitons, local fields, phonons or spin–orbit coupling", "program": "dft", "known_error": "We have no test on magnets, and in our tests on 54 other crystals with direct gaps over 1.2 eV, it missed the refractive index measured below the gap by 3% on average."}, "notes": ["In a magnet one shift for all transitions is crude, and those within an ion's own shell, which colour many such crystals, are missing. Local fields, which are strong in a molecule or a molecular ion, would lower the index most along its bonds, and can halve the birefringence, though they hardly changed a carbonate's.", "The onsets share the error of HSE06's gap. In our tests on nine magnetic oxides of copper, HSE06's gap was always wider than the measured one, by 1.4 eV on average.", "Coordinates of k are in the reciprocal axes of the conventional cell.", "The remaining notes are on the crystal's structure and ground state.", "r²SCAN binds monovalent Cu in oxides too weakly against divalent Cu and the metal, by about 0.1 eV for each Cu atom in our test against measurement. So it makes Cu₂O unstable against CuO and Cu, though the real one is stable.", "Without a U, the gap in r²SCAN+rVV10 of a compound with moments on an open d shell can be several times too narrow.", "r²SCAN+rVV10 can choose the wrong magnetic order, or give one to a crystal that really has none."], "caution": "Some of these results are doubtful; see the notes after them.", "values": {"refractive_index_at_long_wavelengths": 1.72, "electronic_permittivity": 2.96, "refractive_index_at_589_nm": 1.76, "refractive_index_at_589_nm_by_polarisation": {"at 12° from a": 1.53, "nearly perpendicular to the ac plane": 1.83, "at 4° from c": 1.89}, "birefringence_at_long_wavelengths": 0.326, "birefringence_at_589_nm": 0.361, "abbe_number": 29, "onset_of_direct_absorption_at_1_per_μm_eV": 4.71, "onset_above_band_gap_eV": 0.93, "onset_of_direct_absorption_at_10_per_μm_eV": 5.04, "direct_absorption_at_589_nm_per_μm": 0, "efficiency_of_an_ideal_solar_cell_0.5_μm_thick_by_direct_absorption_percent": 0.0}, "structure": {"cell": {"a": 6.535, "b": 9.108, "c": 10.895, "alpha": 92.36, "beta": 100.63, "gamma": 96.59}, "sites": [["Cu", "1a", 0, 0, 0], ["C", "2i", 0.1649, 0.2867, 0.9172], ["C", "2i", 0.165, 0.309, 0.1127], ["C", "2i", 0.1918, 0.9753, 0.2389], ["C", "2i", 0.2384, 0.0047, 0.3785], ["C", "2i", 0.2422, 0.4292, 0.5166], ["C", "2i", 0.2526, 0.5794, 0.3754], ["C", "2i", 0.2725, 0.5483, 0.8882], ["C", "2i", 0.2896, 0.6174, 0.6939], ["C", "2i", 0.3284, 0.6909, 0.9426], ["C", "2i", 0.3458, 0.7657, 0.7346], ["C", "2i", 0.3652, 0.8008, 0.8618], ["O", "2i", 0.0156, 0.0123, 0.1818], ["O", "2i", 0.3165, 0.9215, 0.1813], ["O", "2i", 0.2925, 0.1238, 0.6857], ["N", "2i", 0.126, 0.2083, 0.0121], ["N", "2i", 0.2238, 0.4278, 0.9601], ["N", "2i", 0.2246, 0.4441, 0.0846], ["N", "2i", 0.2327, 0.4317, 0.3948], ["N", "2i", 0.2531, 0.5101, 0.7681], ["N", "2i", 0.2667, 0.5701, 0.5673], ["N", "2i", 0.2744, 0.6676, 0.477], ["H", "2i", 0.1045, 0.9623, 0.419], ["H", "2i", 0.1608, 0.2475, 0.8218], ["H", "2i", 0.1482, 0.2836, 0.2064], ["H", "2i", 0.2355, 0.3331, 0.5715], ["H", "2i", 0.2526, 0.6216, 0.2841], ["H", "2i", 0.2663, 0.1245, 0.4001], ["H", "2i", 0.2011, 0.0534, 0.7217], ["H", "2i", 0.3382, 0.7157, 0.0416], ["H", "2i", 0.3748, 0.9541, 0.4208], ["H", "2i", 0.3713, 0.8484, 0.6689], ["H", "2i", 0.4107, 0.9147, 0.8981], ["H", "2i", 0.4342, 0.1137, 0.7304]], "relaxed_in": "r²SCAN+rVV10", "starting_structure": "a measured one from the Crystallography Open Database"}, "ground_state": {"method": "r²SCAN+rVV10", "program": "dft", "energy_above_hull_meV_per_atom": 224, "magnetic_order": "ferromagnetic", "kind_of_order_is_decided_in_this_method": false}, "notes_on_the_results": {"notes": ["Every transition is moved up by 1.47 eV, which makes the least direct gap 3.80 eV, as in HSE06. The band gap in HSE06 is 3.78 eV, and without phonons nothing is absorbed between the two.", "The transition across r²SCAN+rVV10's least direct gap, at the zone-boundary point k = (0.5, −0.5, 0), is forbidden or nearly so: its Kane energy 2|p|²/m is under 0.01 eV. The first transition at that point whose mean Kane energy is 1 eV or more lies 1.30 eV higher.", "Direct absorption that is under 1 per μm, but can still matter in a thick piece, begins at the least direct gap of 3.80 eV.", "Some polarisation reaches 1 per μm at 4.32 eV, but from 4.37 to 4.63 eV none does, and only at 5.29 eV do they all. The first polarisation lies at 38° from c and the last at 16° from a, 45° apart. In between, the strongest absorption falls back to 0.09 per μm, at 4.52 eV.", "Up to 11 eV, the mean ε₂, smoothed by 0.1 eV, has peaks of 3.7 at 5.6 eV, 2.3 at 6.8 eV, 2.0 at 8.4 eV and 1.4 at 10.2 eV.", "A weaker band lies below the main absorption, and the onset at 1 per μm may be either's.", "The remaining notes are on the crystal's structure and ground state.", "Its volume ends 6% smaller than in the measured structure from which it began. The calculation leaves out thermal and zero-point expansion.", "The magnetic order is undecided, since the lowest states are too close to rank with confidence."]}, "run_times": {"this_property": ["HSE06 single point with band energies (67 atoms, 12 k-points, bands at 5 k-points, spin-polarised): 86 s on 32 vCPUs (Intel Xeon).", "r²SCAN+rVV10 single point with independent-particle optics (67 atoms, 72 k-points, 276 bands, k·p interpolation between the k-points, spin-polarised): 9.4 min on 16 vCPUs (Intel Xeon).", "r²SCAN+rVV10 single point with independent-particle optics (67 atoms, 72 k-points, 1 k-point for the optics, 86 empty bands, spin-polarised): 6.7 min on 16 vCPUs (Intel Xeon).", "Together these used 5.1 vCPU-hours."]}}